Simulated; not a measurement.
{"material": "amorphous SiO₂/largely crystalline HfO₂ with an oxide layer of 50% Nd and 50% Sc, at 3.6×10¹⁴ cations/cm²", "family": "thinner and thicker dipole layers between amorphous silica and largely crystalline hafnia", "design": {"dopant": "Sc", "codopant": "Nd", "share": 50, "cations": 4}, "added_cations_1e14_per_cm2": {"Nd": 1.81, "Sc": 1.81}, "method": "Learned potentials made this structure. NEP89 quenched the two films, and PET-MAD relaxed them, and then, with every mass set to 25 u, melted the middle of the stack at 5000 K, held it at 3200 K for 4.5 ps, cooled it to 1400 K in 9 ps and then to 100 K, and relaxed it. r²SCAN in our DFT code at 500 eV (PAW, Γ point, dipole correction) then relaxed it for up to 12 steps, towards 0.12 eV/Å. Atoms tagged 0 stayed where the potentials put them, and those tagged 2 moved as one body. The undoped stacks' and crystalline oxides' values were calculated beforehand in our DFT code, with the same PAW files. A threshold shift is the vacuum step of a blank, which is the same stack with a layer of HfO₂, less this stack's. The learned potential is poor for open 4f shells, so it melted La in place of Nd, and only the DFT relaxation tells the two apart. There Nd is trivalent, with its 4f electrons held in the core, so their levels are left out of the gap. The blank's layer has as many cations as this one. What HSE06 adds to the blank is taken from a blank with eight. No cell was tested for whether bonds still join the silica to the hafnia.", "check_against_measurements": "At this dose the method failed its check. With La, Al and Y, mean shifts from the blank were 0.165 V off, where predicting no shift gives 0.166, though the three came out in the measured order. From the stack with no layer, which wasn't the check's zero, they were 0.05 V off. The measured values were interpolated or scaled from other doses, and the other elements and quantities are unchecked at this one. No measured shift was compared for Nd. Measured with Sc alone, in other stacks: −0.05 V for a whole film of its oxide, with fixed charge taken out (Adachi et al., ECS Transactions 11(4), 157, 2007).", "limits": "There is no silicon channel, gate metal or fixed charge, and the layer was put at the interface by hand. The potentials have no explicit long-range electrostatics. PET-MAD's energies favour large dipoles more than r²SCAN's do, so it probably exaggerates differences between layers. The slab's free faces can set its gap. The melt's height is fixed by an assumed volume for each oxide, which the added thickness mostly repeats.", "note": "This is one small glass. Its step scatters from glass to glass by 0.6 to 1.2 V, depending on the layer, so only the mean of many is a prediction. A state's shares are as our DFT code divides it among the atoms, and another division would give other shares.", "caution": "Some of these results are doubtful; see the notes after them.", "zero_of_the_shifts": "The blank only adds HfO₂ to HfO₂, which should shift nothing, yet its vacuum step lies 0.21 ± 0.05 V from that of the stack with no layer, for an unknown cause. So the zero of these shifts is unsure by about that much, and those from the blank were mostly more negative than the measured ones.", "threshold_shift_of_all_cells_V": {"mean": -0.239, "standard_error": 0.07, "cells": 127, "mean_from_the_stack_with_no_layer": -0.028}, "r2SCAN": {"vacuum_step_hafnia_less_silica_eV": -0.858, "slab_gap_eV": 4.153, "highest_filled_state_shares": {"Si": 0.0, "O": 0.95, "Hf": 0.05, "Nd": 0.0, "Sc": 0.0}, "lowest_empty_state_shares": {"Si": 0.0, "O": 0.39, "Hf": 0.48, "Nd": 0.11, "Sc": 0.01}, "threshold_shift_V": -0.374, "largest_force_left_eV_per_angstrom": 0.073, "dopants": {"Nd": {"effective_coordination_number": 5.13, "oxygen_bond_angstrom": 2.386, "share_of_its_oxygens_on_Si": 0.1, "share_of_its_oxygens_on_Hf": 0.9}, "Sc": {"effective_coordination_number": 4.95, "oxygen_bond_angstrom": 2.066, "share_of_its_oxygens_on_Si": 0.78, "share_of_its_oxygens_on_Hf": 0.56}}, "Si_O_Si_bridges": 41, "oxygens_on_one_Si": 14, "O_O_bonds": 0}, "structure_from_the_learned_potentials": {"cell_angstrom": [10.5, 10.5, 28.0], "elements": "Si Si O O Si O Si O Si Si O O O O O O Si O O Si O O Si O O O O O Si O O O O Si O O Si Si O O Si O Si Si O O Si Si O O O O O O Si O O O O O O O Si O O Si O Si Si O O Si O O O Hf Hf O Hf Hf O Hf Hf O O O O O O Hf O O O O O O O O O Hf Hf O O O Hf Hf O O O Hf O O O O Hf O Hf O O Hf Hf O Hf Hf Hf Hf O O O O O Hf O Hf O O O O O Hf O O O Hf Nd O O O Nd Sc O Sc O O", "tags": "1010111100011110001000011011000000011001111000111010100111000110000100011122122211121221221112212221211211121222212111221211212111222211212111221111111111", "positions_angstrom": [[0.858, 3.972, 12.055], [3.743, 7.962, 6.325], [7.583, 1.783, 15.656], [6.683, 7.696, 8.22], [9.297, 6.387, 12.116], [1.247, 7.803, 9.667], [6.251, 8.287, 14.711], [2.714, 5.622, 9.384], [7.82, 4.75, 7.378], [2.595, 2.684, 7.655], [5.491, 1.182, 6.492], [0.642, 9.934, 12.931], [5.03, 5.364, 12.678], [6.162, 7.698, 13.15], [6.265, 9.881, 10.512], [7.615, 5.301, 8.897], [2.109, 6.927, 8.635], [10.08, 1.79, 8.491], [6.109, 6.738, 10.655], [6.416, 6.373, 9.105], [4.412, 10.348, 8.454], [3.906, 3.559, 7.974], [4.159, 0.345, 6.917], [5.619, 0.614, 13.067], [7.294, 9.54, 14.47], [9.396, 4.462, 7.215], [4.116, 2.832, 12.665], [4.271, 0.99, 10.828], [6.806, 7.455, 6.608], [1.114, 6.364, 7.503], [6.284, 1.548, 8.988], [2.072, 2.208, 9.091], [2.573, 7.153, 5.473], [4.028, 4.717, 9.095], [5.128, 5.672, 8.442], [0.411, 3.504, 10.574], [10.128, 7.999, 9.728], [6.64, 1.864, 7.422], [7.368, 5.939, 6.353], [2.389, 4.675, 12.215], [10.183, 10.407, 11.702], [10.414, 5.236, 12.542], [6.986, 3.259, 15.311], [9.496, 8.738, 6.68], [3.752, 9.564, 6.025], [1.523, 3.654, 6.981], [4.237, 1.23, 12.43], [0.599, 2.099, 9.726], [4.466, 4.115, 10.501], [0.493, 5.216, 5.285], [7.788, 5.786, 12.364], [6.892, 3.44, 7.145], [0.784, 2.837, 13.204], [9.544, 8.254, 8.242], [1.056, 6.641, 5.911], [9.485, 6.728, 10.529], [9.79, 9.27, 10.62], [0.567, 0.966, 10.85], [3.296, 7.754, 7.89], [2.926, 1.389, 6.764], [8.011, 1.134, 7.025], [8.748, 0.455, 12.187], [3.986, 4.272, 12.023], [10.473, 7.84, 5.728], [5.292, 7.533, 5.993], [9.605, 1.288, 6.997], [10.063, 10.273, 6.615], [5.328, 0.402, 9.703], [0.107, 3.94, 6.277], [7.954, 8.522, 6.138], [10.096, 2.412, 5.889], [6.268, 6.34, 12.215], [9.79, 8.917, 16.653], [1.779, 7.516, 17.41], [2.009, 4.006, 20.898], [8.728, 0.505, 22.28], [1.384, 1.202, 14.326], [4.727, 7.511, 20.704], [3.482, 0.508, 22.289], [6.142, 2.257, 21.179], [8.339, 4.163, 18.156], [3.027, 8.778, 16.336], [4.056, 3.304, 16.102], [9.979, 4.01, 20.694], [0.639, 9.364, 19.033], [9.978, 0.508, 20.697], [4.778, 2.261, 22.656], [8.47, 6.941, 17.893], [4.727, 0.511, 20.702], [0.895, 5.758, 21.179], [9.925, 1.177, 17.552], [8.095, 4.276, 14.776], [4.269, 3.802, 18.032], [9.976, 7.509, 20.694], [2.008, 7.51, 20.899], [4.828, 9.026, 15.134], [10.026, 2.26, 22.654], [7.586, 9.258, 22.703], [7.585, 5.753, 22.708], [10.461, 8.654, 14.554], [6.142, 9.258, 21.181], [3.264, 5.2, 16.07], [4.691, 1.351, 16.658], [2.335, 2.258, 22.715], [10.425, 7.667, 18.25], [1.292, 0.518, 18.097], [5.55, 2.836, 14.69], [2.336, 9.258, 22.714], [6.084, 9.177, 19.12], [3.48, 7.508, 22.291], [7.257, 0.507, 20.888], [4.728, 4.015, 20.704], [2.007, 0.508, 20.901], [3.28, 10.137, 18.127], [0.895, 2.257, 21.183], [6.159, 2.051, 19.053], [8.614, 5.544, 16.277], [4.496, 7.654, 17.375], [10.027, 9.254, 22.654], [8.731, 7.504, 22.28], [10.278, 3.868, 18.522], [7.584, 2.255, 22.702], [8.739, 0.187, 16.393], [6.461, 7.678, 17.883], [0.894, 9.257, 21.182], [5.182, 0.359, 18.391], [7.258, 4.008, 20.889], [6.827, 7.223, 15.813], [6.357, 4.187, 16.546], [1.811, 7.997, 14.831], [7.254, 7.506, 20.896], [3.48, 4.007, 22.29], [10.026, 5.755, 22.651], [8.73, 4.005, 22.278], [9.918, 6.668, 15.367], [1.129, 2.38, 18.984], [4.777, 5.758, 22.666], [5.988, 5.934, 18.945], [2.334, 5.758, 22.71], [6.289, 3.958, 18.523], [1.808, 10.494, 16.121], [0.658, 5.684, 18.984], [4.779, 9.26, 22.66], [6.14, 5.755, 21.187], [1.356, 5.307, 14.954], [10.007, 0.27, 14.87], [3.024, 0.667, 13.346], [10.388, 4.492, 16.63], [3.346, 5.955, 18.435], [5.842, 0.591, 15.181], [2.274, 2.675, 15.464], [7.108, 9.963, 12.272], [9.52, 7.709, 13.013], [6.717, 10.124, 16.99]]}, "structure_after_r2SCAN": {"cell_angstrom": [10.5, 10.5, 28.0], "elements": "Si Si O O Si O Si O Si Si O O O O O O Si O O Si O O Si O O O O O Si O O O O Si O O Si Si O O Si O Si Si O O Si Si O O O O O O Si O O O O O O O Si O O Si O Si Si O O Si O O O Hf Hf O Hf Hf O Hf Hf O O O O O O Hf O O O O O O O O O Hf Hf O O O Hf Hf O O O Hf O O O O Hf O Hf O O Hf Hf O Hf Hf Hf Hf O O O O O Hf O Hf O O O O O Hf O O O Hf Nd O O O Nd Sc O Sc O O", "tags": "1010111100011110001000011011000000011001111000111010100111000110000100011122122211121221221112212221211211121222212111221211212111222211212111221111111111", "positions_angstrom": [[0.904, 3.962, 12.037], [3.743, 7.962, 6.325], [7.684, 1.865, 15.464], [6.683, 7.696, 8.22], [9.34, 6.364, 12.149], [1.254, 7.831, 9.652], [6.373, 8.299, 14.605], [2.712, 5.621, 9.383], [7.82, 4.75, 7.378], [2.595, 2.684, 7.655], [5.491, 1.182, 6.492], [0.652, 9.867, 12.876], [5.078, 5.349, 12.661], [6.218, 7.711, 13.06], [6.25, 9.863, 10.469], [7.615, 5.301, 8.897], [2.109, 6.927, 8.635], [10.08, 1.79, 8.491], [6.099, 6.742, 10.637], [6.416, 6.373, 9.105], [4.412, 10.348, 8.454], [3.906, 3.559, 7.974], [4.159, 0.345, 6.917], [5.675, 0.679, 12.96], [7.368, 9.57, 14.315], [9.396, 4.462, 7.215], [4.069, 2.836, 12.686], [4.276, 1.043, 10.772], [6.806, 7.455, 6.608], [1.114, 6.364, 7.503], [6.284, 1.548, 8.988], [2.072, 2.208, 9.091], [2.573, 7.153, 5.473], [4.028, 4.717, 9.095], [5.128, 5.672, 8.442], [0.421, 3.487, 10.571], [10.133, 7.993, 9.729], [6.64, 1.864, 7.422], [7.368, 5.939, 6.353], [2.416, 4.715, 12.198], [10.188, 10.394, 11.673], [10.45, 5.199, 12.549], [7.112, 3.342, 15.074], [9.496, 8.738, 6.68], [3.752, 9.564, 6.025], [1.523, 3.654, 6.981], [4.252, 1.237, 12.374], [0.605, 2.085, 9.723], [4.464, 4.097, 10.496], [0.493, 5.216, 5.285], [7.818, 5.784, 12.303], [6.892, 3.44, 7.145], [0.901, 2.822, 13.169], [9.544, 8.254, 8.242], [1.056, 6.641, 5.911], [9.54, 6.723, 10.565], [9.73, 9.244, 10.631], [0.602, 0.924, 10.814], [3.296, 7.754, 7.89], [2.926, 1.389, 6.764], [8.011, 1.134, 7.025], [8.783, 0.517, 12.135], [4.008, 4.28, 12.021], [10.473, 7.84, 5.728], [5.292, 7.533, 5.993], [9.605, 1.288, 6.997], [10.063, 10.273, 6.615], [5.328, 0.405, 9.686], [0.107, 3.94, 6.277], [7.954, 8.522, 6.138], [10.096, 2.412, 5.889], [6.303, 6.333, 12.181], [9.826, 9.02, 16.63], [1.953, 7.23, 17.115], [2.247, 3.686, 20.582], [8.966, 0.184, 21.964], [1.376, 1.117, 14.198], [4.965, 7.19, 20.389], [3.72, 0.187, 21.974], [6.381, 1.936, 20.864], [8.588, 3.895, 17.941], [3.189, 8.531, 16.113], [3.988, 3.07, 15.884], [10.217, 3.689, 20.378], [0.867, 9.044, 18.736], [10.216, 0.187, 20.382], [5.016, 1.94, 22.34], [8.578, 6.676, 17.758], [4.966, 0.19, 20.386], [1.133, 5.437, 20.864], [10.039, 1.346, 17.408], [8.27, 4.281, 14.484], [4.518, 3.619, 17.699], [10.215, 7.188, 20.379], [2.246, 7.188, 20.584], [4.946, 8.997, 15.031], [10.264, 1.939, 22.338], [7.824, 8.938, 22.388], [7.823, 5.432, 22.393], [10.619, 8.672, 14.607], [6.381, 8.937, 20.866], [3.254, 4.945, 15.86], [4.737, 1.208, 16.452], [2.573, 1.937, 22.399], [10.568, 7.37, 17.909], [1.391, 0.221, 17.786], [5.621, 2.923, 14.606], [2.574, 8.937, 22.398], [6.275, 8.936, 18.778], [3.718, 7.187, 21.976], [7.495, 0.186, 20.572], [4.966, 3.694, 20.388], [2.246, 0.187, 20.586], [3.367, 9.916, 17.754], [1.133, 1.936, 20.868], [6.349, 1.788, 18.752], [8.81, 5.255, 16.211], [4.62, 7.353, 17.142], [10.265, 8.933, 22.338], [8.97, 7.183, 21.965], [10.518, 3.422, 18.157], [7.822, 1.934, 22.387], [8.81, 0.28, 16.309], [6.577, 7.323, 17.712], [1.132, 8.936, 20.867], [5.32, 0.143, 18.13], [7.496, 3.687, 20.574], [6.961, 7.239, 15.669], [6.749, 4.344, 16.356], [1.944, 7.784, 14.558], [7.492, 7.184, 20.58], [3.718, 3.686, 21.975], [10.264, 5.434, 22.335], [8.969, 3.684, 21.963], [10.165, 6.72, 15.691], [1.486, 2.034, 18.719], [5.015, 5.437, 22.35], [6.138, 5.611, 18.73], [2.572, 5.437, 22.395], [6.506, 3.7, 18.252], [1.714, 10.047, 15.794], [0.924, 5.343, 18.66], [5.017, 8.939, 22.344], [6.378, 5.434, 20.871], [1.416, 5.484, 14.78], [10.01, 0.312, 14.758], [3.06, 0.606, 13.246], [10.564, 4.241, 16.318], [3.457, 5.686, 18.164], [5.983, 0.626, 15.036], [2.208, 2.236, 15.622], [7.155, 9.987, 12.188], [9.604, 7.586, 13.165], [6.85, 10.255, 16.785]]}, "notes_on_the_results": {"known_limit": "Where our DFT code holds a lanthanide's 4f shell in the core, it uses pslibrary's PAW files with an added f projector. That projector was set by agreement with VASP, so a repeat in VASP isn't wholly independent. "}, "run_times": ["melt and quench of 2 cells with the learned potential PET-MAD, 64 runs (154 atoms): 2,997 to 4,966 s each on 4 vCPUs (AMD EPYC, Intel Xeon).", "r²SCAN relaxation in our DFT code, 128 runs (154 atoms): 98 to 805 s each on 16 vCPUs (AMD EPYC, Intel Xeon).", "HSE06 single point in our DFT code, 4 runs (154 atoms): 372 to 585 s each on 16 vCPUs (AMD EPYC)."]}